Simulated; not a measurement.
{"formula": "Ti3Hg", "space_group": "Pm-3m", "property": "orbital make-up of the electronic states", "method": {"name": "r²SCAN, with Löwdin's projections of the states", "program": "our DFT code", "known_error": "In our tests on 61 crystals, our DFT code and VASP agreed within 0.05 eV on a centre and 1 point on a share nine times in ten, but another choice of orbitals often changes a share by 10 to 60% of itself, and typically moves a centre by 0.1 eV, or by 0.3 for an early metal's d and 0.7 for a metal's p."}, "notes": ["Our DFT code projects the states on free atoms' orbitals, made orthogonal by Löwdin's method, and our own script averages over energy, so counts and shares are approximate.", "A shell's centre is the mean energy of the middle 80% of its filled states, over all its element's atoms, and its marks are the means around their 10% and 90% points. Its count includes its share of the bonds, so a formally empty shell has one too.", "Energies are from the Fermi level, and states are counted down to −17 eV. A shell may have gaps between its marks, so its centre is a mean and needn't be a level. Weight in a distant band can pull a mark far out, and the centre too.", "Densities of states are of both spins, and are converged to about 5%, except beside narrow peaks and in dips. Those at the Fermi level are averaged over about 0.1 eV, so beside a steep edge they take in its tail.", "The rest of the states lies in shells that aren't named, such as most elements' outer s, or in no orbital, as between the atoms. Most metals' empty p shells aren't projected on, so their neighbours' counts and shares take in part of that weight.", "These states are calculated without spin–orbit coupling, which would split Hg 5d.", "The remaining notes are on the crystal's structure and ground state.", "A real form can lie above another if it is made at high pressure or temperature. DFT can also misrank two forms, as r²SCAN puts rutile above anatase, and hcp Co above bcc.", "r²SCAN can give a metal moments that are too large, or that the real one lacks, and can choose the wrong order."], "caution": "The crystal's structure or ground state is in some doubt; see the notes after the results.", "structure": {"cell": {"a": 4.16}, "sites": [["Ti", "3c", 0, 0.5, 0.5], ["Hg", "1a", 0, 0, 0]], "relaxed_in": "r²SCAN", "starting_structure": "a calculated one from the Materials Project"}, "values": {"filled_shells": {"Ti 3d": {"electrons_per_atom": 3.0, "centre_eV": -1.23, "lower_mark_eV": -3.6, "upper_mark_eV": -0.3}, "Hg 5d": {"electrons_per_atom": 9.8, "centre_eV": -7.76, "lower_mark_eV": -7.9, "upper_mark_eV": -7.5}}, "states_at_the_fermi_level_per_eV_per_atom": 0.6, "mean_states_per_eV_per_atom_in_ranges_from_the_fermi_level": {"−1.5 to 0 eV": 1.19, "−0.3 to 0 eV": 1.03, "0 to 0.3 eV": 0.46, "0 to 1.5 eV": 0.89}, "shares_at_the_fermi_level_percent": {"Ti 3d": 88, "Hg 5d": 2, "the rest": 10}, "states_at_the_fermi_level_per_eV_per_atom_of_its_element": {"Ti 3d": 0.71, "Hg 5d": 0.038}}, "ground_state": {"method": "r²SCAN", "program": "our DFT code", "energy_above_hull_meV_per_atom": 35, "magnetic_order": "ferromagnetic"}, "notes_on_the_results": {"notes": ["Within 1.5 eV of the Fermi level the density of states, per eV and atom and averaged over about 0.1 eV, is highest (1.65) at +0.70 eV. It stays above half of that from +0.53 to +1.03 eV. Within 1.5 eV of the Fermi level it is lowest (0.45) at +0.20 eV.", "The remaining notes are on the crystal's structure and ground state.", "The crystal lies 35 meV per atom above another structure of this formula, a measured one (COD 1523041) in space group Pm-3n."]}, "run_times": {"this_property": ["Our DFT code, r²SCAN single point with density of states, 2 runs (4 atoms, 9×9×9 k-mesh, 16×16×16 k-mesh for the density of states, spin-polarised): 24 to 25 s each on 4 vCPUs (AMD EPYC)."]}}